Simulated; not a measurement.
{"series": "Ions by the loss of X from Te(OtBu)X, in the gas", "what_changes": "the ligand X", "about": "These values are gathered from the members' own records, and the series may have further members that aren't given here. A pair of members is compared in the methods that have both. The methods disagree on it if two put it in opposite orders, each by more than any stated margin, and it's otherwise too close to tell if one is within that margin. Signs are counted likewise. A percentage is null where the mean size is within the margin. Agreement between methods doesn't show that they're right.", "quantities": [{"quantity": "the threshold at 0 K of dissociative attachment, with the electron on what is lost, in eV", "methods_and_checks": ["A threshold is the least energy that an electron has to bring for the parts at rest, with no barrier or resonance calculated, and a negative one means that the step gives out energy. Single points in PySCF, in a triple-zeta basis with diffuse functions (quadruple zeta for CCSD(T)), on ωB97X-D3(BJ) structures, with a shared spin–orbit shift and, unless the value is vertical, zero-point energy. A member may never have been made. Each ion has the lowest form that any start reached. Other isomers weren't searched for, and may lie lower. Thresholds of attachment aren't checked against measurements."], "members": [{"member": "e⁻ + TeH(OtBu) → Te(OtBu) + H⁻ (X = H)", "ωB97M-V": 1.81, "PBE0-D3(BJ)": 1.94, "r²SCAN-D4": 1.85, "B2GP-PLYP-D3(BJ)": 1.99, "CCSD(T)": 1.89}, {"member": "e⁻ + TeMe(OtBu) → Te(OtBu) + CH3⁻ (X = Me)", "ωB97M-V": 2.17, "PBE0-D3(BJ)": 2.29, "r²SCAN-D4": 2.16, "B2GP-PLYP-D3(BJ)": 2.21, "CCSD(T)": 2.17}, {"member": "e⁻ + TeCl(OtBu) → Te(OtBu) + Cl⁻ (X = Cl)", "ωB97M-V": -0.85, "PBE0-D3(BJ)": -0.75, "r²SCAN-D4": -0.81, "B2GP-PLYP-D3(BJ)": -0.83, "CCSD(T)": -0.8}, {"member": "e⁻ + Te(NH2)(OtBu) → Te(OtBu) + NH2⁻ (X = NH2, amido)", "ωB97M-V": 1.72, "PBE0-D3(BJ)": 1.81, "r²SCAN-D4": 1.71, "B2GP-PLYP-D3(BJ)": 1.71, "CCSD(T)": 1.69}, {"member": "e⁻ + Te(OH)(OtBu) → Te(OtBu) + OH⁻ (X = OH, hydroxo)", "ωB97M-V": 1.13, "PBE0-D3(BJ)": 1.19, "r²SCAN-D4": 1.16, "B2GP-PLYP-D3(BJ)": 1.08, "CCSD(T)": 1.13}], "agreement": {"margin": 0.05, "all methods": {"on_each_member's_sign": {"agree": 5, "disagree": 0}, "on_each_pair's_order": {"agree": 10, "disagree": 0}}, "PBE0-D3(BJ) against ωB97M-V": {"on_each_member's_sign": {"agree": 5, "disagree": 0}, "on_each_pair's_order": {"agree": 10, "disagree": 0}, "mean_difference": 0.1, "mean_absolute_difference_as_percent_of_the_mean_size": 6.5, "mean_absolute_difference_in_changes_between_members_as_percent_of_their_mean_size": 2.5}, "r²SCAN-D4 against ωB97M-V": {"on_each_member's_sign": {"agree": 5, "disagree": 0}, "on_each_pair's_order": {"agree": 10, "disagree": 0}, "mean_difference": 0.018, "mean_absolute_difference_as_percent_of_the_mean_size": 1.7, "mean_absolute_difference_in_changes_between_members_as_percent_of_their_mean_size": 2.2}, "B2GP-PLYP-D3(BJ) against ωB97M-V": {"on_each_member's_sign": {"agree": 5, "disagree": 0}, "on_each_pair's_order": {"agree": 10, "disagree": 0}, "mean_difference": 0.036, "mean_absolute_difference_as_percent_of_the_mean_size": 3.9, "mean_absolute_difference_in_changes_between_members_as_percent_of_their_mean_size": 7.6}, "CCSD(T) against ωB97M-V": {"on_each_member's_sign": {"agree": 5, "disagree": 0}, "on_each_pair's_order": {"agree": 10, "disagree": 0}, "mean_difference": 0.02, "mean_absolute_difference_as_percent_of_the_mean_size": 2.1, "mean_absolute_difference_in_changes_between_members_as_percent_of_their_mean_size": 4.0}}}, {"quantity": "the threshold at 0 K of dissociative ionisation, in eV", "methods_and_checks": ["A threshold is the least energy that an electron has to bring for the parts at rest, with no barrier or resonance calculated, and a negative one means that the step gives out energy. Single points in PySCF, in a triple-zeta basis with diffuse functions (quadruple zeta for CCSD(T)), on ωB97X-D3(BJ) structures, with a shared spin–orbit shift and, unless the value is vertical, zero-point energy. A member may never have been made. Each ion has the lowest form that any start reached. Other isomers weren't searched for, and may lie lower. The check that follows covers only the members that are marked as within it. On 16 measured thresholds of dissociative ionisation (of halomethanes, three hydrides and three carbonyls), ωB97M-V is off by a mean of 0.25 eV (2.1%), which passes the limit of 3% that was set beforehand, as do its trends."], "members": [{"member": "e⁻ + TeH(OtBu) → Te(OtBu)⁺ + H + 2 e⁻ (X = H)", "ωB97M-V": 10.53, "PBE0-D3(BJ)": 10.4, "r²SCAN-D4": 10.33, "B2GP-PLYP-D3(BJ)": 10.34, "CCSD(T)": 10.54}, {"member": "e⁻ + TeMe(OtBu) → Te(OtBu)⁺ + CH3 + 2 e⁻ (X = Me)", "ωB97M-V": 10.18, "PBE0-D3(BJ)": 10.09, "r²SCAN-D4": 9.83, "B2GP-PLYP-D3(BJ)": 10.0, "CCSD(T)": 10.16}, {"member": "e⁻ + TeCl(OtBu) → Te(OtBu)⁺ + Cl + 2 e⁻ (X = Cl)", "ωB97M-V": 10.69, "PBE0-D3(BJ)": 10.65, "r²SCAN-D4": 10.57, "B2GP-PLYP-D3(BJ)": 10.52, "CCSD(T)": 10.66}, {"member": "e⁻ + Te(NH2)(OtBu) → Te(OtBu)⁺ + NH2 + 2 e⁻ (X = NH2, amido)", "ωB97M-V": 10.35, "PBE0-D3(BJ)": 10.23, "r²SCAN-D4": 10.04, "B2GP-PLYP-D3(BJ)": 10.19, "CCSD(T)": 10.35}, {"member": "e⁻ + Te(OH)(OtBu) → Te(OtBu)⁺ + OH + 2 e⁻ (X = OH, hydroxo)", "ωB97M-V": 10.79, "PBE0-D3(BJ)": 10.64, "r²SCAN-D4": 10.57, "B2GP-PLYP-D3(BJ)": 10.66, "CCSD(T)": 10.85}], "agreement": {"margin": 0.05, "all methods": {"on_each_member's_sign": {"agree": 5, "disagree": 0}, "on_each_pair's_order": {"agree": 9, "disagree": 0, "too_close_to_tell": 1}}, "PBE0-D3(BJ) against ωB97M-V": {"on_each_member's_sign": {"agree": 5, "disagree": 0}, "on_each_pair's_order": {"agree": 9, "disagree": 0, "too_close_to_tell": 1}, "mean_difference": -0.106, "mean_absolute_difference_as_percent_of_the_mean_size": 1.0, "mean_absolute_difference_in_changes_between_members_as_percent_of_their_mean_size": 16.7}, "r²SCAN-D4 against ωB97M-V": {"on_each_member's_sign": {"agree": 5, "disagree": 0}, "on_each_pair's_order": {"agree": 9, "disagree": 0, "too_close_to_tell": 1}, "mean_difference": -0.24, "mean_absolute_difference_as_percent_of_the_mean_size": 2.3, "mean_absolute_difference_in_changes_between_members_as_percent_of_their_mean_size": 36.5}, "B2GP-PLYP-D3(BJ) against ωB97M-V": {"on_each_member's_sign": {"agree": 5, "disagree": 0}, "on_each_pair's_order": {"agree": 10, "disagree": 0}, "mean_difference": -0.166, "mean_absolute_difference_as_percent_of_the_mean_size": 1.6, "mean_absolute_difference_in_changes_between_members_as_percent_of_their_mean_size": 9.0}, "CCSD(T) against ωB97M-V": {"on_each_member's_sign": {"agree": 5, "disagree": 0}, "on_each_pair's_order": {"agree": 10, "disagree": 0}, "mean_difference": 0.004, "mean_absolute_difference_as_percent_of_the_mean_size": 0.2, "mean_absolute_difference_in_changes_between_members_as_percent_of_their_mean_size": 13.5}}}, {"quantity": "the threshold at 0 K of dissociative attachment, with the electron on what remains, in eV", "methods_and_checks": ["A threshold is the least energy that an electron has to bring for the parts at rest, with no barrier or resonance calculated, and a negative one means that the step gives out energy. Single points in PySCF, in a triple-zeta basis with diffuse functions (quadruple zeta for CCSD(T)), on ωB97X-D3(BJ) structures, with a shared spin–orbit shift and, unless the value is vertical, zero-point energy. A member may never have been made. Each ion has the lowest form that any start reached. Other isomers weren't searched for, and may lie lower. Thresholds of attachment aren't checked against measurements."], "members": [{"member": "e⁻ + TeH(OtBu) → Te(OtBu)⁻ + H (X = H)", "ωB97M-V": 0.74, "PBE0-D3(BJ)": 0.75, "r²SCAN-D4": 0.78, "B2GP-PLYP-D3(BJ)": 0.73, "CCSD(T)": 0.74}, {"member": "e⁻ + TeMe(OtBu) → Te(OtBu)⁻ + CH3 (X = Me)", "ωB97M-V": 0.4, "PBE0-D3(BJ)": 0.43, "r²SCAN-D4": 0.27, "B2GP-PLYP-D3(BJ)": 0.39, "CCSD(T)": 0.36}, {"member": "e⁻ + TeCl(OtBu) → Te(OtBu)⁻ + Cl (X = Cl)", "ωB97M-V": 0.9, "PBE0-D3(BJ)": 0.99, "r²SCAN-D4": 1.01, "B2GP-PLYP-D3(BJ)": 0.91, "CCSD(T)": 0.86}, {"member": "e⁻ + Te(NH2)(OtBu) → Te(OtBu)⁻ + NH2 (X = NH2, amido)", "ωB97M-V": 0.56, "PBE0-D3(BJ)": 0.58, "r²SCAN-D4": 0.48, "B2GP-PLYP-D3(BJ)": 0.58, "CCSD(T)": 0.55}, {"member": "e⁻ + Te(OH)(OtBu) → Te(OtBu)⁻ + OH (X = OH, hydroxo)", "ωB97M-V": 1.0, "PBE0-D3(BJ)": 0.99, "r²SCAN-D4": 1.01, "B2GP-PLYP-D3(BJ)": 1.05, "CCSD(T)": 1.05}], "agreement": {"margin": 0.05, "all methods": {"on_each_member's_sign": {"agree": 5, "disagree": 0}, "on_each_pair's_order": {"agree": 9, "disagree": 0, "too_close_to_tell": 1}}, "PBE0-D3(BJ) against ωB97M-V": {"on_each_member's_sign": {"agree": 5, "disagree": 0}, "on_each_pair's_order": {"agree": 9, "disagree": 0, "too_close_to_tell": 1}, "mean_difference": 0.028, "mean_absolute_difference_as_percent_of_the_mean_size": 4.4, "mean_absolute_difference_in_changes_between_members_as_percent_of_their_mean_size": 14.3}, "r²SCAN-D4 against ωB97M-V": {"on_each_member's_sign": {"agree": 5, "disagree": 0}, "on_each_pair's_order": {"agree": 9, "disagree": 0, "too_close_to_tell": 1}, "mean_difference": -0.01, "mean_absolute_difference_as_percent_of_the_mean_size": 10.3, "mean_absolute_difference_in_changes_between_members_as_percent_of_their_mean_size": 39.0}, "B2GP-PLYP-D3(BJ) against ωB97M-V": {"on_each_member's_sign": {"agree": 5, "disagree": 0}, "on_each_pair's_order": {"agree": 10, "disagree": 0}, "mean_difference": 0.012, "mean_absolute_difference_as_percent_of_the_mean_size": 2.8, "mean_absolute_difference_in_changes_between_members_as_percent_of_their_mean_size": 9.7}, "CCSD(T) against ωB97M-V": {"on_each_member's_sign": {"agree": 5, "disagree": 0}, "on_each_pair's_order": {"agree": 10, "disagree": 0}, "mean_difference": -0.008, "mean_absolute_difference_as_percent_of_the_mean_size": 3.9, "mean_absolute_difference_in_changes_between_members_as_percent_of_their_mean_size": 14.3}}}]}